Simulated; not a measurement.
{"series": "HI* → H* + I* on NiSi₂(111)", "what_changes": "the layer that covers the face", "about": "These values are gathered from the members' own records, and the series may have further members that aren't given here. A pair of members is compared in the methods that have both. The methods disagree on it if two put it in opposite orders, each by more than any stated margin, and it's otherwise too close to tell if one is within that margin. Signs are counted likewise. A percentage is null where the mean size is within the margin. Agreement between methods doesn't show that they're right.", "quantities": [{"quantity": "the top above the free molecule, in eV", "methods_and_checks": ["Plane-wave PAW DFT. rev-vdW-DF2 made the structures and vibrations, from starts that learned potentials proposed, and r²SCAN+rVV10, optB88-vdW and RPBE are single points on those structures. optB88-vdW is close kin to rev-vdW-DF2, so their agreement shows little. RPBE has no dispersion, so it binds large fragments too weakly, to the slab and to each other. A star marks what is adsorbed. Energies are electronic, with no zero-point energy unless they say so. PET-MAD ran with D3 dispersion. A covered cell keeps its whole layer, and no barrier to getting through that is counted. Against 15 barriers of small molecules on Ru, Rh, Ir and NiAl, derived from measurements (three are those of functionals that match molecular beams, one of them RPBE), the mean absolute error was 0.41 eV (46% of the mean size) in rev-vdW-DF2, 0.50 (55%) in r²SCAN+rVV10, 0.35 (39%) in optB88-vdW and 0.16 (18%) in RPBE. On average rev-vdW-DF2 put the 7 from the gas 0.56 eV (77%) too low, the 5 splittings on the surface 0.29 eV (31%) too low and the 3 recombinations 0.28 eV (22%) too high. In rev-vdW-DF2, 29 differences between them of over 0.2 eV (0.87 on average) were 58% off, and 86% had the right sign. So rev-vdW-DF2 missed our pass mark (0.2 eV and 25%, with differences under 50% off and 85% right in sign). RPBE met it. Trends between faces are barely tested. No measured case had a halogen, a precursor or a large ligand, or was on Mo or a silicide. That check is of clean faces. Among spectators only two values were checked, water's binding among O on Ru and CO's barrier to burning among O on Rh (with 0.44 of a layer, against the measured 0.5), and the mean absolute error was 0.18 eV (20% of the mean size) in rev-vdW-DF2, 0.33 (37%) in r²SCAN+rVV10, 0.18 (21%) in optB88-vdW and 0.27 (30%) in RPBE. These are too few for a pass."], "members": [{"member": "none", "r²SCAN+rVV10": -0.07, "optB88-vdW": -0.12, "RPBE": 0.33}, {"member": "I*, 8 in the cell, or 6.9 a nm²", "note": "Its own record lists doubts.", "rev-vdW-DF2": 0.18, "r²SCAN+rVV10": 0.15, "RPBE": 0.96}, {"member": "Si*, 18 in the cell, or 15.6 a nm²", "note": "On the lowest proposed path DFT found no saddle, and its start relaxed straight to the products. Its own record lists doubts.", "r²SCAN+rVV10": -0.45, "optB88-vdW": -0.47, "RPBE": 0.02}]}]}